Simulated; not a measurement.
{"material": "amorphous Sb₂₇As₁₈Se₅₅", "nominal_atomic_percent": {"As": 18.0, "Sb": 27.0, "Se": 55.0}, "how_its_cells_were_made": "A learned potential (a NEP) cooled 6 melts of about 100 atoms (starting temperature 1200 K) at 0.7 K/ps, under 0.3 GPa, and another, PET-MAD, annealed them. VASP, in r²SCAN+rVV10 without spin, then relaxed each glass's atoms and volume at 0 K. The melts were cooled under a load, which was chosen to bring six trial glasses near their measured densities. So fast a quench leaves more disorder than a real glass has, and the composition may really crystallise or unmix.", "cell": "Number 1 of 6. One cell's values scatter about the glass's.", "atoms_in_the_cell": {"As": 18, "Sb": 26, "Se": 54}, "structure": {"method": "A learned potential's quench, last relaxed in r²SCAN+rVV10 by our DFT code.", "cubic_cell_side_angstrom": 14.177, "positions_angstrom": {"As": [[6.27, 2.65, 0.62], [5.25, 7.93, 10.96], [5.2, 4.49, 9.63], [9.56, 13.61, 10.57], [3.09, 11.08, 0.46], [3.59, 6.02, 10.71], [7.48, 0.3, 11.55], [0.77, 11.3, 1.73], [5.04, 4.32, 13.46], [10.05, 10.1, 0.5], [12.39, 9.11, 1.48], [8.84, 12.71, 7.16], [8.17, 7.63, 4.75], [5.38, 2.84, 11.51], [2.17, 7.01, 8.86], [4.76, 1.09, 8.37], [4.47, 1.84, 2.22], [2.7, 3.52, 13.93]], "Sb": [[2.92, 4.27, 5.13], [9.54, 3.14, 5.89], [4.27, 10.64, 2.82], [7.82, 0.61, 3.06], [9.11, 9.0, 11.4], [12.39, 6.94, 9.03], [11.65, 6.59, 5.23], [14.07, 1.01, 5.58], [0.15, 13.71, 0.58], [6.86, 11.44, 13.77], [5.59, 5.92, 2.25], [12.11, 6.7, 13.39], [1.41, 10.31, 5.26], [13.78, 3.92, 11.57], [2.57, 8.7, 13.5], [8.95, 5.02, 8.93], [11.02, 2.53, 0.07], [11.56, 13.78, 3.02], [7.57, 9.01, 8.15], [5.5, 12.84, 5.7], [13.84, 4.26, 2.81], [1.67, 0.42, 11.21], [12.68, 13.76, 9.28], [4.61, 8.12, 5.7], [11.92, 10.89, 6.31], [0.61, 10.11, 9.57]], "Se": [[7.21, 0.69, 5.61], [9.12, 12.59, 3.01], [11.63, 0.5, 5.84], [13.51, 6.83, 3.36], [13.24, 8.72, 6.86], [9.79, 5.07, 4.15], [2.71, 9.87, 11.16], [2.47, 12.32, 3.83], [7.56, 4.26, 1.82], [0.45, 5.36, 8.94], [3.55, 3.17, 8.39], [12.94, 8.76, 10.78], [3.46, 10.21, 6.88], [2.22, 3.12, 11.56], [2.8, 8.58, 3.1], [9.53, 7.29, 7.65], [11.04, 5.05, 0.88], [4.49, 12.37, 13.21], [11.19, 5.55, 11.26], [8.1, 13.76, 13.77], [7.01, 8.06, 2.65], [13.58, 2.43, 13.81], [5.44, 13.8, 2.49], [3.87, 13.82, 10.15], [13.89, 3.72, 5.37], [7.8, 2.69, 11.57], [5.65, 7.3, 7.95], [8.93, 8.14, 13.85], [10.87, 2.11, 2.65], [5.1, 8.14, 13.41], [6.6, 12.21, 8.07], [11.1, 3.89, 7.84], [3.21, 1.22, 0.27], [12.87, 10.74, 3.17], [11.83, 13.34, 0.4], [13.98, 12.21, 10.97], [0.42, 1.37, 9.13], [7.3, 6.69, 11.1], [7.35, 9.79, 5.67], [10.31, 8.6, 4.18], [0.4, 5.93, 13.02], [11.4, 0.84, 11.22], [9.17, 0.52, 8.47], [3.54, 0.16, 6.52], [5.42, 5.01, 4.68], [0.06, 12.19, 6.75], [2.26, 4.85, 2.72], [2.37, 6.69, 6.35], [7.15, 10.75, 11.28], [7.41, 3.97, 7.18], [10.34, 11.14, 8.44], [13.86, 10.04, 14.05], [10.58, 10.97, 12.61], [0.26, 0.89, 2.86]]}}, "density": {"method": "The volume that VASP's r²SCAN+rVV10 gave after the learned potential's quench.", "known_error": "It was about 4% under the measured density in 32 chalcogenide glasses and films.", "g_per_cm3": 5.12}, "thermal_conductivity": {"method": "Calculated by the harmonic theory of Allen and Feldman, in r²SCAN+rVV10 without spin, by our plane-wave PAW DFT code. That relaxed the cell's atoms again at its volume, to 0.003 eV/Å, and found its force constants by perturbation theory, at 300 eV and Γ. They were interpolated to 4×4×4 wavevectors. The long-ranged forces of the Born charges are left out in this cell, where the filled and empty levels at that k-point, which may be a defect's, lie within 0.5 eV, and the levels there are smeared by 0.05 eV. A mode's diffusivity sums its couplings to the others by the heat flux, and we gave that sum's delta function a Gaussian's standard deviation of 0.35 meV, which is four spacings of the lower half of the modes. The modes have Bose–Einstein statistics, and the structure is frozen at every temperature. Anharmonicity, the long free paths of sound waves, any electrons' heat and a film's interfaces are left out.", "known_error": "It usually reads low, and it failed its check on changes. For about 35 chalcogenide glasses and films at room temperature, it gave a median of about 0.75 of the measured value, and 0.6 to 1.15 for eight in ten. Most bulk selenides read about 0.7, as did Ge₂Sb₂Te₅, the best-measured film, while one laboratory's films and two Te-rich glasses mostly read high. It followed the changes among bulk Ge–Ga–Se glasses, but among like tellurides it did worse than assuming none. Other temperatures are unchecked, and many such glasses soften or crystallise below 600 K.", "cautions": ["Some of these results are doubtful; see the notes after them."], "at_300_k_w_per_m_k": 0.171, "along_x_y_and_z_at_300_k_w_per_m_k": [0.178, 0.171, 0.163], "by_temperature_w_per_m_k": {"100 K": 0.155, "150 K": 0.164, "200 K": 0.168, "250 K": 0.17, "300 K": 0.171, "400 K": 0.172, "500 K": 0.172, "600 K": 0.172}, "notes_on_the_results": {"cautions": ["In this cell, some interpolated modes away from Γ are imaginary, and are left out."]}}, "run_times": ["r²SCAN+rVV10 relaxation, perturbation theory and Allen–Feldman sums in our DFT code (98 atoms): 922 s on 16 vCPUs (AMD EPYC)."]}